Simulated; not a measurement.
{"formula": "RuSi2", "space_group": "Cmce", "property": "Seebeck coefficient against doping and temperature", "of": {"carriers": "holes"}, "method": {"name": "Boltzmann equation at a constant relaxation time, on HSE06's bands with spin–orbit coupling, as our own script fitted them to its levels and r²SCAN's", "program": "The DFT code and BoltzTraP2 26.3.1", "known_error": "In our tests on 16 doped crystals with gaps under 1 eV in r²SCAN, it missed 66 measured coefficients by 20 μV/K in the median, and nine in ten by under 70."}, "notes": ["BoltzTraP2 interpolated the bands from 148 k-points that symmetry leaves distinct, and misses further points near the edges by about 4 meV.", "In an intermetallic compound of a transition metal, HSE06 can make the gap far too wide.", "Each mass is that of one parabolic band with as many holes and the same conductivity or Seebeck coefficient.", "The values without an axis are for grains of all orientations side by side.", "While one sign of carrier conducts, the coefficient depends on how the relaxation time changes with energy, and not on its length. The second set of values has scattering in proportion to the density of states, which in doped crystals missed measurements by more, nearly always falling short, and sometimes had the wrong sign.", "Doping only moves the Fermi level in the static crystal's bands, which is crude at 10²¹ per cm³. Phonon drag and polarons are left out, and whether the crystal can be so doped or so heated isn't calculated.", "The remaining notes are on the crystal's structure and ground state.", "In an intermetallic compound, boride, carbide or silicide of a transition metal, the gap in r²SCAN can be too wide as well as too narrow."], "caution": "Some of these results are doubtful; see the notes after them.", "structure": {"cell": {"a": 10.136, "b": 8.071, "c": 8.172}, "sites": [["Ru", "8d", 0.2148, 0, 0], ["Ru", "8f", 0, 0.1887, 0.1829], ["Si", "16g", 0.1269, 0.0508, 0.7248], ["Si", "16g", 0.1277, 0.2227, 0.4441]], "relaxed_in": "r²SCAN", "starting_structure": "a calculated one from the Materials Project"}, "values": {"net_doping_per_cm3": [1e+18, 1e+19, 1e+20, 1e+21], "seebeck_coefficient_microvolt_per_K": {"300 K": [284, 114, 39, null], "600 K": [379, 195, 105, 82], "900 K": [473, 287, 170, 107]}, "seebeck_coefficient_with_scattering_by_density_of_states_microvolt_per_K": {"300 K": [233, 74, -18, null], "600 K": [317, 132, -8, -34], "900 K": [378, 187, 28, -53]}, "seebeck_coefficient_by_axis_microvolt_per_K": {"a": {"300 K": [282, 111, 30, null], "600 K": [373, 187, 89, 73], "900 K": [458, 271, 150, 96]}, "b": {"300 K": [285, 115, 46, null], "600 K": [385, 201, 119, 80], "900 K": [486, 301, 185, 105]}, "c": {"300 K": [285, 115, 41, null], "600 K": [381, 197, 107, 91], "900 K": [478, 292, 176, 117]}}, "conductivity_over_relaxation_time_1e18_per_ohm_m_s": {"300 K": [0.14, 1.3, 8.1, null], "600 K": [0.12, 1.2, 7.5, 39], "900 K": [0.094, 0.89, 6.3, 34]}, "conductivity_over_relaxation_time_by_axis_1e18_per_ohm_m_s": {"a": {"300 K": [0.16, 1.5, 8.3, null], "600 K": [0.14, 1.3, 7.6, 33], "900 K": [0.1, 0.97, 6.3, 29]}, "b": {"300 K": [0.13, 1.2, 8.3, null], "600 K": [0.11, 1.1, 7.7, 46], "900 K": [0.091, 0.87, 6.6, 40]}, "c": {"300 K": [0.13, 1.2, 7.7, null], "600 K": [0.11, 1.1, 7.1, 37], "900 K": [0.087, 0.83, 6.0, 34]}}, "undoped_seebeck_coefficient_microvolt_per_K": {"600 K": 611, "900 K": 482}, "undoped_seebeck_coefficient_with_scattering_by_density_of_states_microvolt_per_K": {"600 K": 932, "900 K": 617}, "undoped_seebeck_coefficient_by_axis_microvolt_per_K": {"a": {"600 K": 656, "900 K": 530}, "b": {"600 K": 480, "900 K": 380}, "c": {"600 K": 702, "900 K": 546}}, "undoped_conductivity_over_relaxation_time_1e18_per_ohm_m_s": {"600 K": 6.2e-05, "900 K": 0.0054}, "undoped_conductivity_over_relaxation_time_by_axis_1e18_per_ohm_m_s": {"a": {"600 K": 7e-05, "900 K": 0.0058}, "b": {"600 K": 6.1e-05, "900 K": 0.0057}, "c": {"600 K": 5.4e-05, "900 K": 0.0048}}, "undoped_carriers_of_each_sign_per_cm3": {"600 K": 410000000000000.0, "900 K": 5e+16}, "fermi_level_below_the_valence_band_top_eV": {"300 K": [-0.02, 0.07, 0.31, null], "600 K": [-0.1, 0.04, 0.26, 0.49], "900 K": [-0.22, -0.03, 0.2, 0.46]}, "conductivity_mass_in_electron_masses": {"300 K": [0.2, 0.22, 0.35, null], "600 K": [0.23, 0.24, 0.38, 0.73], "900 K": [0.3, 0.32, 0.45, 0.83]}, "seebeck_mass_in_electron_masses": {"300 K": [0.19, 0.2, 0.28, null], "600 K": [0.21, 0.21, 0.41, 1.4], "900 K": [0.29, 0.31, 0.53, 1.3]}, "highest_power_factor_over_relaxation_time_1e10_W_per_m_K2_s": {"300 K": 13, "600 K": 28, "900 K": 40}, "doping_at_that_power_factor_per_cm3": {"300 K": 6e+20, "600 K": 7e+20, "900 K": 8e+20}, "seebeck_coefficient_at_that_power_factor_microvolt_per_K": {"300 K": 68, "600 K": 100, "900 K": 120}, "with_a_coefficient_of_at_least_100_microvolt_per_K": {"highest_power_factor_over_relaxation_time_1e10_W_per_m_K2_s": {"300 K": 1.7}, "doping_at_that_power_factor_per_cm3": {"300 K": 7e+18}, "seebeck_coefficient_at_that_power_factor_microvolt_per_K": {"300 K": 138}}, "gap_of_these_bands_eV": 1.13}, "ground_state": {"method": "r²SCAN", "program": "dft", "energy_above_hull_meV_per_atom": 0, "magnetic_order": "none"}, "notes_on_the_results": {"notes": ["The bands are r²SCAN's, corrected by a fit to HSE06's own levels at 61 k-points. Near the edges the fit misses a point that is left out of it by about 16 meV, on average.", "The bands have a gap of 1.13 eV, against a gap of 0.79 eV in r²SCAN with spin–orbit coupling.", "Within 0.3 eV of their top, the valence bands have maxima at the zone-boundary point k = (1, 0, 0) (one valley). Here k is in the reciprocal axes of the conventional cell. Near the conduction band's bottom the fit misses one of HSE06's own levels by 50 meV. Valleys with a barrier of under 15 meV between them count as one.", "The undoped values hang on the gap, and the coefficient above all on the assumption that electrons and holes have the same relaxation time. At 600 and 900 K they hold only for a perfect crystal, since a real one's defects can outnumber so few carriers. At 600 K the coefficient can be tens of μV/K off, since the sums count no state over 18 kT from the Fermi level. At 300 K the gap is too wide for the sums to give them.", "A null Seebeck coefficient at one doping is where the Fermi level would lie over 0.5 eV beyond the gap, which wasn't calculated.", "The highest power factor is sought among the dopings of 10¹⁷ to 10²¹ per cm³ that give the coefficient the carriers' own sign, and leave the Fermi level within 0.5 eV of the gap. At 300 K its coefficient is under 100 μV/K in size, so the carriers' own conduction of heat would leave a poor thermoelectric."]}, "run_times": {"this_property": ["r²SCAN+SOC single point with band energies, 8 runs (24 atoms, 60 k-points): from 23 s (bands at 7 k-points) to 1.7 min (bands at 54 k-points) on 16 vCPUs (AMD EPYC), summing to 6.2 min.", "Gaussian-process model of a hybrid's correction to the bands, 5 runs: 1 to 2 s each on 4 vCPUs (AMD EPYC), summing to 9 s.", "HSE06+SOC single point with band energies, 8 runs (24 atoms, 16 k-points, light settings): from 1.8 min to 3.7 min (both of those: bands at 6 k-points) on 32 vCPUs (AMD EPYC), summing to 18 min.", "BoltzTraP2, band interpolation and Boltzmann transport (24 atoms, 14 bands, 148 irreducible k-points): 7 s on 4 vCPUs (AMD EPYC).", "BoltzTraP2, band interpolation and search for valleys (24 atoms, 14 bands, 148 irreducible k-points): 4 s on 4 vCPUs (AMD EPYC).", "Together these used 11 vCPU-hours."]}}